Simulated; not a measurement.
{"formula": "RbMgNpTe3", "space_group": "Cmcm", "property": "magnetic ordering temperature, exchange couplings and magnons", "method": {"name": "r²SCAN+rVV10 fit to collinear orders' energies, with a classical Monte Carlo", "program": "The DFT code and UppASD 6.0.2", "known_error": "Our tests had too few crystals with such spins to give its error."}, "notes": ["These values belong to the calculated collinear order, which may well not be the real one, and another order would have others.", "The couplings are from the energies of collinear orders, with the relaxed crystal held. 12 runs were made, in cells of up to 24 atoms. The k-meshes have 12 to 24 points.", "The Curie–Weiss temperature is much rougher than an ordering temperature, and can have the wrong sign where couplings compete.", "With the same couplings, quantum spins S would have mean-field and Curie–Weiss temperatures (S + 1)/S times as large as these classical ones.", "The remaining notes are on the crystal's structure and ground state.", "A partly filled 5f shell has several states in r²SCAN, and a calculation can end in one that is up to 0.1 eV per atom above the lowest, with another gap and another ranking of the magnetic orders.", "The ground state's moments on neptunium are the spins alone, without the orbital moments that spin–orbit coupling brings. The real moments on neptunium, and their order, may be quite different, or they may vanish.", "The ground state's two gaps alone don't show whether spin–orbit coupling has inverted the bands.", "With moments on an open 5f shell, the gap in r²SCAN+rVV10 was typically one to two thirds of HSE06's in our tests, both without spin–orbit coupling, which may narrow them.", "With spin–orbit coupling a gap in r²SCAN+rVV10 is usually too narrow, unless the bands are inverted, so it needn't be nearer the real one than the gap without.", "r²SCAN+rVV10 can choose the wrong magnetic order, or give one to a crystal that really has none."], "caution": "Some of these results are doubtful; see the notes after them.", "structure": {"cell": {"a": 4.599, "b": 15.884, "c": 12.049}, "sites": [["Rb", "4c", 0, 0.2528, 0.25], ["Mg", "4c", 0, 0.5372, 0.25], ["Np", "4a", 0, 0, 0], ["Te", "4c", 0, 0.9324, 0.25], ["Te", "8f", 0, 0.3692, 0.5576]], "relaxed_in": "r²SCAN+rVV10", "starting_structure": "a calculated one from the Open Quantum Materials Database"}, "values": {"curie_temperature_K": null}, "ground_state": {"method": "r²SCAN+rVV10", "program": "dft", "energy_above_hull_meV_per_atom": 12, "magnetic_order": "ferromagnetic", "kind_of_order_is_decided_in_this_method": false}, "notes_on_the_results": {"notes": ["The fit is too poor for any of the figures below to be given as a value. Such a misfit comes from couplings of more than two spins, from orbitals that are filled differently in different orders, or from longer couplings than could be fitted.", "They are fitted to E = −Σ J e·e over pairs of unit vectors, so a positive J favours parallel spins. There are 4 couplings, out to 8.3 Å, which take in those of longer bonds. Of the couplings, 1 is too small to tell from none, and taken as none. The model lacks a coupling between spins two steps apart along a row of neighbours, at 9.2 Å, which no order in a merely doubled cell can show. The fit misses the energies by 35 meV per spin, where those energies span 210 meV per spin. The spins are Np 4.0 μB, by the orders' net moments. Spin–orbit coupling is left out, and the functional describes the f moments of Np badly, so what follows may be far from the truth.", "The chief couplings in meV, each with the first atom's number of such neighbours: Np–Np −43.0 (2 at 4.60 Å), +47.7 (2 at 6.02 Å), +23.0 (4 at 7.58 Å).", "All of one atom's couplings add up to: Np +102 meV.", "In the model this order is stable against every small turn, so no spiral, canting or other order lies lower.", "In a classical Monte Carlo (UppASD) it orders at 97 K, against 393 K in mean field. In one direction its order has next to no stiffness, since its layers or chains are hardly coupled or since couplings cancel, and a lone layer or chain of such spins never quite orders. So the Monte Carlo's figure is only an estimate: the temperature at which the order spreads across the finite sample that was simulated, or across one of its layers. Whether and where the real crystal orders would depend on its anisotropy and on quantum fluctuations, which are left out. Couplings that oppose this order cancel 46% of those that favour it. The Monte Carlo's figure is sensitive to errors in that share. The Curie–Weiss temperature is +393 K for these classical spins.", "Magnons, by UppASD's linear spin-wave theory without anisotropy: their band is 188 meV wide, and some spins twist almost freely, at least in one direction, so no stiffness is given for the long waves.", "The remaining notes are on the crystal's structure and ground state.", "The magnetic order is undecided, since the lowest states are too close to rank with confidence.", "The gap depends on the order: in r²SCAN+rVV10 and on the same k-points, another state, with opposed spins and no net moment, has a gap that is 0.07 eV wider."]}, "run_times": {"this_property": ["r²SCAN+rVV10 single point, 2 runs (12 atoms, 24 k-points, spin-polarised): 2.9 to 4.2 min each on 4 vCPUs (Intel Xeon).", "r²SCAN+rVV10 single point, 10 runs (24 atoms, spin-polarised): from 2.5 min (12 k-points) to 21 min (15 k-points) on 16 vCPUs (Intel Xeon), summing to 82 min.", "UppASD, classical Heisenberg Monte Carlo temperature scan with the model's ground state and spin waves (2 spins and 8 couplings per cell, supercells of some thousands of spins): 19 s on 16 vCPUs (Intel Xeon).", "Together these used 23 vCPU-hours."]}}